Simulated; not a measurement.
{"series": "Ions by the loss of X from WX (X doubly bound), in the gas", "what_changes": "the ligand X", "about": "These values are gathered from the members' own records, and the series may have further members that aren't given here. A pair of members is compared in the methods that have both. The methods disagree on it if two put it in opposite orders, each by more than any stated margin, and it's otherwise too close to tell if one is within that margin. Signs are counted likewise. A percentage is null where the mean size is within the margin. Agreement between methods doesn't show that they're right.", "quantities": [{"quantity": "the threshold at 0 K of dissociative attachment, with the electron on what is lost, in eV", "methods_and_checks": ["A threshold is the least energy that an electron has to bring for the parts at rest, with no barrier or resonance calculated, and a negative one means that the step gives out energy. Single points in PySCF, in a triple-zeta basis with diffuse functions (quadruple zeta for CCSD(T)), on ωB97X-D3(BJ) structures, with a shared spin–orbit shift and, unless the value is vertical, zero-point energy. A member may never have been made. Each ion has the lowest form that any start reached. Other isomers weren't searched for, and may lie lower. Thresholds of attachment aren't checked against measurements."], "members": [{"member": "e⁻ + WO → W + O⁻ (X = O)", "note": "The methods disagree on the spin of WO: the singlet is lower in r²SCAN-D4, by up to 0.03 eV. The relaxed WO is taken as the triplet in every method. CCSD(T) is unsure, since its triples move it by 0.64 eV for this value. Its own record has more doubts.", "ωB97M-V": 5.84, "PBE0-D3(BJ)": 5.44, "r²SCAN-D4": 5.44, "B2GP-PLYP-D3(BJ)": 6.26, "CCSD(T)": 6.01}, {"member": "e⁻ + WS → W + S⁻ (X = S)", "note": "The methods disagree on the spin of WS: the quintet is lower in PBE0-D3(BJ) and r²SCAN-D4, by up to 0.31 eV. The relaxed WS is taken as the triplet in every method. The methods disagree on the spin of WS: the singlet is lower in r²SCAN-D4, by up to 0.03 eV. The relaxed WS is taken as the triplet in every method. Its own record has more doubts.", "ωB97M-V": 2.97, "PBE0-D3(BJ)": 2.66, "r²SCAN-D4": 2.6, "B2GP-PLYP-D3(BJ)": 3.35, "CCSD(T)": 3.12}, {"member": "e⁻ + W(NtBu) → W + NtBu⁻ (X = NtBu, tert-butylimido)", "note": "In the reference determinant of B2GP-PLYP-D3(BJ), W(NtBu) is a mixture of spins (⟨S²⟩ is 2.31, against 2.00 for a pure triplet), which makes B2GP-PLYP-D3(BJ) less sure. The quintet of W lies too close to its septet to be sure of its spin.", "ωB97M-V": 5.08, "PBE0-D3(BJ)": 4.77, "r²SCAN-D4": 4.6, "B2GP-PLYP-D3(BJ)": 5.58, "CCSD(T)": 5.25}], "agreement": {"margin": 0.05, "all methods": {"on_each_member's_sign": {"agree": 3, "disagree": 0}, "on_each_pair's_order": {"agree": 3, "disagree": 0}}, "PBE0-D3(BJ) against ωB97M-V": {"on_each_member's_sign": {"agree": 3, "disagree": 0}, "on_each_pair's_order": {"agree": 3, "disagree": 0}, "mean_difference": -0.34, "mean_absolute_difference_as_percent_of_the_mean_size": 7.3, "mean_absolute_difference_in_changes_between_members_as_percent_of_their_mean_size": 3.1}, "r²SCAN-D4 against ωB97M-V": {"on_each_member's_sign": {"agree": 3, "disagree": 0}, "on_each_pair's_order": {"agree": 3, "disagree": 0}, "mean_difference": -0.417, "mean_absolute_difference_as_percent_of_the_mean_size": 9.0, "mean_absolute_difference_in_changes_between_members_as_percent_of_their_mean_size": 3.8}, "B2GP-PLYP-D3(BJ) against ωB97M-V": {"on_each_member's_sign": {"agree": 3, "disagree": 0}, "on_each_pair's_order": {"agree": 3, "disagree": 0}, "mean_difference": 0.433, "mean_absolute_difference_as_percent_of_the_mean_size": 9.4, "mean_absolute_difference_in_changes_between_members_as_percent_of_their_mean_size": 4.2}, "CCSD(T) against ωB97M-V": {"on_each_member's_sign": {"agree": 3, "disagree": 0}, "on_each_pair's_order": {"agree": 3, "disagree": 0}, "mean_difference": 0.163, "mean_absolute_difference_as_percent_of_the_mean_size": 3.5, "mean_absolute_difference_in_changes_between_members_as_percent_of_their_mean_size": 0.7}}}, {"quantity": "the threshold at 0 K of dissociative ionisation, in eV", "methods_and_checks": ["A threshold is the least energy that an electron has to bring for the parts at rest, with no barrier or resonance calculated, and a negative one means that the step gives out energy. Single points in PySCF, in a triple-zeta basis with diffuse functions (quadruple zeta for CCSD(T)), on ωB97X-D3(BJ) structures, with a shared spin–orbit shift and, unless the value is vertical, zero-point energy. A member may never have been made. Each ion has the lowest form that any start reached. Other isomers weren't searched for, and may lie lower. The check that follows covers only the members that are marked as within it. On 16 measured thresholds of dissociative ionisation (of halomethanes, three hydrides and three carbonyls), ωB97M-V is off by a mean of 0.25 eV (2.1%), which passes the limit of 3% that was set beforehand, as do its trends."], "members": [{"member": "e⁻ + WO → W⁺ + O + 2 e⁻ (X = O)", "note": "The methods disagree on the spin of WO: the singlet is lower in r²SCAN-D4, by up to 0.03 eV. The relaxed WO is taken as the triplet in every method. CCSD(T) is unsure, since its triples move it by 0.89 eV for this value. Its own record has more doubts.", "ωB97M-V": 14.89, "PBE0-D3(BJ)": 14.62, "r²SCAN-D4": 14.85, "B2GP-PLYP-D3(BJ)": 15.16, "CCSD(T)": 15.04}, {"member": "e⁻ + WS → W⁺ + S + 2 e⁻ (X = S)", "note": "The methods disagree on the spin of WS: the quintet is lower in PBE0-D3(BJ) and r²SCAN-D4, by up to 0.31 eV. The relaxed WS is taken as the triplet in every method. The methods disagree on the spin of WS: the singlet is lower in r²SCAN-D4, by up to 0.03 eV. The relaxed WS is taken as the triplet in every method. Its own record has more doubts.", "ωB97M-V": 12.67, "PBE0-D3(BJ)": 12.54, "r²SCAN-D4": 12.65, "B2GP-PLYP-D3(BJ)": 12.88, "CCSD(T)": 12.78}, {"member": "e⁻ + W(NtBu) → W⁺ + NtBu + 2 e⁻ (X = NtBu, tert-butylimido)", "note": "CCSD(T) is unsure, since its triples move it by 0.84 eV for this value. In the reference determinant of B2GP-PLYP-D3(BJ), W(NtBu) is a mixture of spins (⟨S²⟩ is 2.31, against 2.00 for a pure triplet), which makes B2GP-PLYP-D3(BJ) less sure.", "ωB97M-V": 12.94, "PBE0-D3(BJ)": 12.78, "r²SCAN-D4": 12.8, "B2GP-PLYP-D3(BJ)": 13.35, "CCSD(T)": 13.21}], "agreement": {"margin": 0.05, "all methods": {"on_each_member's_sign": {"agree": 3, "disagree": 0}, "on_each_pair's_order": {"agree": 3, "disagree": 0}}, "PBE0-D3(BJ) against ωB97M-V": {"on_each_member's_sign": {"agree": 3, "disagree": 0}, "on_each_pair's_order": {"agree": 3, "disagree": 0}, "mean_difference": -0.187, "mean_absolute_difference_as_percent_of_the_mean_size": 1.4, "mean_absolute_difference_in_changes_between_members_as_percent_of_their_mean_size": 6.3}, "r²SCAN-D4 against ωB97M-V": {"on_each_member's_sign": {"agree": 3, "disagree": 0}, "on_each_pair's_order": {"agree": 3, "disagree": 0}, "mean_difference": -0.0667, "mean_absolute_difference_as_percent_of_the_mean_size": 0.5, "mean_absolute_difference_in_changes_between_members_as_percent_of_their_mean_size": 5.4}, "B2GP-PLYP-D3(BJ) against ωB97M-V": {"on_each_member's_sign": {"agree": 3, "disagree": 0}, "on_each_pair's_order": {"agree": 3, "disagree": 0}, "mean_difference": 0.297, "mean_absolute_difference_as_percent_of_the_mean_size": 2.2, "mean_absolute_difference_in_changes_between_members_as_percent_of_their_mean_size": 9.0}, "CCSD(T) against ωB97M-V": {"on_each_member's_sign": {"agree": 3, "disagree": 0}, "on_each_pair's_order": {"agree": 3, "disagree": 0}, "mean_difference": 0.177, "mean_absolute_difference_as_percent_of_the_mean_size": 1.3, "mean_absolute_difference_in_changes_between_members_as_percent_of_their_mean_size": 7.2}}}, {"quantity": "the threshold at 0 K of dissociative attachment, with the electron on what remains, in eV", "methods_and_checks": ["A threshold is the least energy that an electron has to bring for the parts at rest, with no barrier or resonance calculated, and a negative one means that the step gives out energy. Single points in PySCF, in a triple-zeta basis with diffuse functions (quadruple zeta for CCSD(T)), on ωB97X-D3(BJ) structures, with a shared spin–orbit shift and, unless the value is vertical, zero-point energy. A member may never have been made. Each ion has the lowest form that any start reached. Other isomers weren't searched for, and may lie lower. Thresholds of attachment aren't checked against measurements."], "members": [{"member": "e⁻ + WO → W⁻ + O (X = O)", "note": "The methods disagree on the spin of WO: the singlet is lower in r²SCAN-D4, by up to 0.03 eV. The relaxed WO is taken as the triplet in every method. The spin–orbit shift, which is only rough for a transition metal's ions, is 0.15 eV for this value.", "ωB97M-V": 6.25, "PBE0-D3(BJ)": 6.05, "r²SCAN-D4": 6.23, "B2GP-PLYP-D3(BJ)": 6.62, "CCSD(T)": 6.31}, {"member": "e⁻ + WS → W⁻ + S (X = S)", "note": "The methods disagree on the spin of WS: the quintet is lower in PBE0-D3(BJ) and r²SCAN-D4, by up to 0.31 eV. The relaxed WS is taken as the triplet in every method. The methods disagree on the spin of WS: the singlet is lower in r²SCAN-D4, by up to 0.03 eV. The relaxed WS is taken as the triplet in every method. Its own record has more doubts.", "ωB97M-V": 4.04, "PBE0-D3(BJ)": 3.97, "r²SCAN-D4": 4.04, "B2GP-PLYP-D3(BJ)": 4.35, "CCSD(T)": 4.05}, {"member": "e⁻ + W(NtBu) → W⁻ + NtBu (X = NtBu, tert-butylimido)", "note": "In the reference determinant of B2GP-PLYP-D3(BJ), W(NtBu) is a mixture of spins (⟨S²⟩ is 2.31, against 2.00 for a pure triplet), which makes B2GP-PLYP-D3(BJ) less sure.", "ωB97M-V": 4.3, "PBE0-D3(BJ)": 4.21, "r²SCAN-D4": 4.19, "B2GP-PLYP-D3(BJ)": 4.81, "CCSD(T)": 4.47}], "agreement": {"margin": 0.05, "all methods": {"on_each_member's_sign": {"agree": 3, "disagree": 0}, "on_each_pair's_order": {"agree": 3, "disagree": 0}}, "PBE0-D3(BJ) against ωB97M-V": {"on_each_member's_sign": {"agree": 3, "disagree": 0}, "on_each_pair's_order": {"agree": 3, "disagree": 0}, "mean_difference": -0.12, "mean_absolute_difference_as_percent_of_the_mean_size": 2.5, "mean_absolute_difference_in_changes_between_members_as_percent_of_their_mean_size": 5.9}, "r²SCAN-D4 against ωB97M-V": {"on_each_member's_sign": {"agree": 3, "disagree": 0}, "on_each_pair's_order": {"agree": 3, "disagree": 0}, "mean_difference": -0.0433, "mean_absolute_difference_as_percent_of_the_mean_size": 0.9, "mean_absolute_difference_in_changes_between_members_as_percent_of_their_mean_size": 5.0}, "B2GP-PLYP-D3(BJ) against ωB97M-V": {"on_each_member's_sign": {"agree": 3, "disagree": 0}, "on_each_pair's_order": {"agree": 3, "disagree": 0}, "mean_difference": 0.397, "mean_absolute_difference_as_percent_of_the_mean_size": 8.2, "mean_absolute_difference_in_changes_between_members_as_percent_of_their_mean_size": 9.0}, "CCSD(T) against ωB97M-V": {"on_each_member's_sign": {"agree": 3, "disagree": 0}, "on_each_pair's_order": {"agree": 3, "disagree": 0}, "mean_difference": 0.08, "mean_absolute_difference_as_percent_of_the_mean_size": 1.6, "mean_absolute_difference_in_changes_between_members_as_percent_of_their_mean_size": 7.2}}}]}